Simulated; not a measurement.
{"formula": "La2Co15Cu2", "space_group": "R-3m", "property": "electric field gradients and quadrupole couplings", "method": {"name": "r²SCAN", "program": "dft", "known_error": "In our tests on 74 crystals, none a known magnet or with a U, 83 quadrupole couplings lay typically 10% from the measured ones, but small ones can be far off, and in four salts with nearly degenerate d orbitals Fe's Mössbauer splittings were mostly 1.6 to 3 times too large."}, "notes": ["The gradients are for atoms at rest. Vzz is the tensor's principal value of largest size. A coupling is the size of eQVzz/h, for the isotope's tabulated quadrupole moment Q (Stone, IAEA, INDC(NDS)-0833, 2021). A site's number counts its element's sites in the structure's order.", "The gradients are those of the magnetic state, whose order, uneven filling of the orbitals or slight distortion can give a site a gradient or an asymmetry that the structure's symmetry forbids. Where it makes a site's atoms differ, the largest is given. An NQR line leaves out the hyperfine field of that order, which would split it.", "The remaining notes are on the crystal's structure and ground state.", "r²SCAN puts the magnetic metals Cr, Fe and Co too low in energy beside many of their compounds, so one that has been made can seem unstable, most of all where that element is among its competing phases.", "r²SCAN can give a metal moments that are too large, or that the real one lacks, and can choose the wrong order."], "caution": "Some of these results are doubtful; see the notes after them.", "structure": {"cell": {"a": 8.495, "c": 12.212}, "sites": [["La", "6c", 0, 0, 0.3375], ["Co", "9d", 0.5, 0, 0.5], ["Co", "18f", 0.2792, 0, 0], ["Co", "18h", 0.1662, 0.8338, 0.1726], ["Cu", "6c", 0, 0, 0.0974]], "relaxed_in": "r²SCAN", "starting_structure": "a calculated one from the Alexandria database"}, "values": {"sites": {"La": {"Vzz_1e21_V_per_m2": 7.07, "asymmetry": 0.0, "isotope": "139La", "quadrupole_coupling_size_MHz": 35.2, "highest_NQR_line_MHz": 7.55}, "Co1": {"Vzz_1e21_V_per_m2": 3.78, "asymmetry": 0.46, "isotope": "59Co", "quadrupole_coupling_size_MHz": 38.4, "highest_NQR_line_MHz": 8.05}, "Co2": {"Vzz_1e21_V_per_m2": -3.13, "asymmetry": 0.87, "isotope": "59Co", "quadrupole_coupling_size_MHz": 31.8, "highest_NQR_line_MHz": 6.25}, "Co3": {"Vzz_1e21_V_per_m2": -5.42, "asymmetry": 0.57, "isotope": "59Co", "quadrupole_coupling_size_MHz": 55.0, "highest_NQR_line_MHz": 11.4}, "Cu": {"Vzz_1e21_V_per_m2": 2.55, "asymmetry": 0.0, "Vzz_axis": "along c (towards a neighbouring Cu)", "isotope": "63Cu", "quadrupole_coupling_size_MHz": 13.5, "highest_NQR_line_MHz": 6.77}}}, "ground_state": {"method": "r²SCAN", "program": "dft", "energy_above_hull_meV_per_atom": 55, "magnetic_order": "ferromagnetic"}, "notes_on_the_results": {"notes": ["By Löwdin's projections, Cu's d orbitals hold 9.73 electrons, and dxy + dx²−y² − (dxz + dyz)/2 − dz² is −0.03, with z along the axis of Vzz. These counts move charge from anions to cations, so they compare only between sites with like neighbours, and to about 0.03 electron. A positive imbalance makes Vzz more positive, but uneven p orbitals, which aren't counted, often outweigh it.", "At La, Co1, Co2 and Co3, a coarser mesh of k-points may change the gradient by up to a quarter, or by 0.04 × 10²¹ V/m² where it is small.", "Where the asymmetry is near 1, Vzz's sign and axis say little."]}, "run_times": {"this_property": ["r²SCAN single point with electric field gradients, 2 runs (19 atoms, spin-polarised): 2.0 min (400 k-points) and 4.0 min (864 k-points) on 16 vCPUs (Intel Xeon).", "r²SCAN single point (19 atoms, 400 k-points, spin-polarised): 2.1 min on 16 vCPUs (Intel Xeon).", "Together these used 2.2 vCPU-hours."]}}